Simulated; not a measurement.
{"formula": "YRu4P12", "space_group": "Im-3", "property": "surface energy and work function", "of": {"face": "(1 0 0)", "terminations": ["YP4, with 4 P at 1.15 Å beneath it as cut", "4 P, with 4 Ru at 0.86 Å beneath it as cut"]}, "method": {"name": "r²SCAN on a slab", "program": "dft", "known_error": "In our r²SCAN tests, work functions were 0.2 eV too low on average and up to 0.7 (37 faces of 16 crystals), and five elements' mean surface energies within 21% of measurement; compounds' are untested."}, "notes": ["The surface stress is rough: in our test on one face of a metal, it went from 0.8 to 1.9 N/m with the mesh and the thickness.", "The cut breaks 6.2 P–P (2.30 Å), 6.2 Ru–P (2.35 Å) and 6.2 Y–P (3.10 Å) bonds per nm², for the two new faces together.", "The slab's two sides differ, so its energy and stress are their means, and any pair of numbers is in the order of the terminations.", "The slab is bare and stoichiometric. A learned potential (PET-OMat) chose its cut and starting positions, from which r²SCAN relaxed it, with its middle held. A reconstruction may have been missed, and no other thickness was tried."], "values": {"mean_surface_energy_J_per_m2": 1.34, "work_function_eV": [4.68, 4.89], "mean_tensile_surface_stress_averaged_over_directions_N_per_m": -0.4, "outer_atoms_move_out_from_slab_middle_A": [{"P": 0.04, "Y": -0.45}, {"P": {"least": -0.3, "greatest": -0.16}}]}, "structure": {"cell": {"a": 8.051}, "sites": [["Y", "2a", 0, 0, 0], ["Ru", "8c", 0.25, 0.25, 0.25], ["P", "24g", 0, 0.1426, 0.357]], "relaxed_in": "r²SCAN", "starting_structure": "a calculated one from the Materials Cloud three-dimensional crystals database, as copied in the data set Massive Atomic Diversity", "slab": {"atoms": 51, "thickness_A": 12.1, "surface_cell": {"a": 8.05, "b": 8.05, "gamma": 90.0}}}, "ground_state": {"method": "r²SCAN", "program": "dft", "energy_above_hull_meV_per_atom": 50, "magnetic_order": "none"}, "run_times": {"this_property": ["The learned potential PET-OMat, first guess at the structure, which DFT may not use (17 atoms): 8 s on 4 vCPUs (Intel Xeon).", "The learned potential PET-OMat, screening and relaxations of candidate slabs, 4 runs: from 63 s (at most 112 atoms, 1 face) to 3.3 min (at most 112 atoms, 7 faces) on 16 vCPUs, summing to 8.9 min.", "r²SCAN relaxation in a fixed cell, 5 runs (cell with vacuum): from 44 s (51 atoms, 25 k-points, 6 steps) to 3.8 min (68 atoms, 24 k-points, 9 steps) on 16 vCPUs (AMD EPYC), summing to 11 min.", "r²SCAN single point, 9 runs: from 38 s (17 atoms, 768 k-points) to 2.7 min (68 atoms, 40 k-points, cell with vacuum) on 16 vCPUs (AMD EPYC), summing to 14 min.", "Together these used 9.0 vCPU-hours.", "These runs were for 5 cuts of its faces together."]}}